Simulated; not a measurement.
{"formula": "Na2TlRuCl8", "space_group": "P2/m", "property": "relaxed structure and formation energy", "method": {"name": "r²SCAN+rVV10", "program": "dft"}, "notes": ["A learned potential took the relaxation's first steps, and DFT finished it. No distortion of lower symmetry was looked for, except any that an order of spins or orbitals brings, so the crystal may be unstable against one.", "The values with spin–orbit coupling rest on a further run, with no atom moved and the spins started along c. All the others leave it out.", "The hull is built from a list of measured and predicted phases of these elements, in the same method. Most of those were relaxed by a learned potential and then loosely by DFT, which in a few left the potential's cell as it was.", "In our tests the cohesive energies of 22 transition metals missed by 0.4 eV per atom on average, and a compound carries its elements' errors in proportion.", "Without spin–orbit coupling, which lowers free atoms of Tl, Pb, Bi and Po, the cohesive energy is too high.", "A label such as Cl1 counts that element's sites, in the structure's order.", "The formation energy is relative to bcc Na, hcp Tl, hcp Ru and Cl₂ molecules.", "Our list of phases has no other structure of this formula, so none was compared.", "Its gap is called direct or indirect in the zone of the magnetic cell, which is twice as large as the crystal's primitive cell and folds its bands.", "Without a U, the gap in r²SCAN+rVV10 of a compound with moments on an open d shell can be several times too narrow.", "The magnetic orders were compared without spin–orbit coupling, which is strong on Ru, and can change which is lowest.", "r²SCAN+rVV10 can choose the wrong magnetic order, or give one to a crystal that really has none."], "structure": {"cell": {"a": 5.927, "b": 7.794, "c": 6.269, "beta": 92.31}, "sites": [["Na", "2i", 0, 0.2618, 0], ["Tl", "1g", 0.5, 0, 0.5], ["Ru", "1h", 0.5, 0.5, 0.5], ["Cl", "2m", 0.2417, 0, 0.1664], ["Cl", "2n", 0.2712, 0.5, 0.1869], ["Cl", "4o", 0.2776, 0.279, 0.6417]], "relaxed_in": "r²SCAN+rVV10", "before_relaxation": {"source": "a calculated one from the Alexandria database", "space_group": "P2/m", "cell": {"a": 6.185, "b": 7.951, "c": 6.455, "beta": 94.45}, "sites": [["Na", "2i", 0, 0.2611, 0], ["Tl", "1g", 0.5, 0, 0.5], ["Ru", "1h", 0.5, 0.5, 0.5], ["Cl", "2m", 0.2396, 0, 0.1637], ["Cl", "2n", 0.2725, 0.5, 0.1889], ["Cl", "4o", 0.2885, 0.2836, 0.6352]]}}, "values": {"formation_energy_eV_per_atom": -1.289, "energy_above_hull_meV_per_atom": 40, "cohesive_energy_eV_per_atom": 3.11, "band_gap_eV": 0.61, "gap_is_direct": false, "least_direct_gap_eV": 0.65, "density_g_per_cm3": 3.64, "volume_Å3_per_atom": 24.12, "magnetic_order": "antiferromagnetic", "kind_of_order_is_decided_in_this_method": true, "net_moment_μB_per_formula_unit": 0.0, "formation_energy_with_spin_orbit_eV_per_atom": -1.281, "band_gap_with_spin_orbit_eV": 0.61, "dimensions_of_bonding": 3, "is_polar": false, "nearest_neighbours_Å": {"Ru–Cl": 2.34, "Tl–Cl": 2.54, "Na–Cl": 2.68}, "neighbours": {"Na": "6 Cl (2 at 2.68, 2 at 2.69 and 2 at 2.84 Å) [NaCl₆ octahedron, angles 81 to 93°]", "Tl": "6 Cl (2 at 2.54 and 4 at 2.71 Å) [TlCl₆ octahedron, angles 73 to 107°]", "Ru": "6 Cl (2 at 2.34 and 4 at 2.36 Å) [RuCl₆ octahedron, angles 86 to 94°]", "Cl1": "1 Tl at 2.54 Å and 2 Na at 2.68 Å", "Cl2": "1 Ru at 2.34 Å and 2 Na at 2.69 Å", "Cl3": "1 Ru at 2.36 Å, 1 Tl at 2.71 Å and 1 Na at 2.84 Å"}, "shortest_distances_of_other_pairs_Å": {"Na–Na": 3.71, "Tl–Ru": 3.9}, "lowest_mixture_of_other_formulas": [{"formula": "Na2RuCl6", "space_group": "P2_1/c", "share_of_atoms": 0.562, "formation_energy_eV_per_atom": -1.409, "structure_is_from": "Alexandria"}, {"formula": "Tl2RuCl6", "space_group": "Fm-3m", "share_of_atoms": 0.188, "formation_energy_eV_per_atom": -1.068, "structure_is_from": "Alexandria"}, {"formula": "Na3TlCl6", "space_group": "P-31c", "share_of_atoms": 0.139, "formation_energy_eV_per_atom": -1.665, "structure_is_by_analogy": true}, {"formula": "TlCl3", "space_group": "C2/m", "share_of_atoms": 0.111, "formation_energy_eV_per_atom": -0.939, "structure_is_from": "the Materials Project"}], "energy_above_that_mixture_meV_per_atom": 40}, "notes_on_the_results": {"notes": ["Through its 6 Cl, Na shares edges with 2 Na, and corners with 4 Tl and 4 Ru. Through its 6 Cl, Tl shares edges with 2 Ru, and corners with 8 Na. Through its 6 Cl, Ru shares edges with 2 Tl, and corners with 8 Na."], "on_the_method": {"known_error": "On compounds with a large volume per atom in our tests, it missed measured formation enthalpies by 0.06 eV per atom and volumes by 1.7% on average. Its competing phases and elements may have used any of our builds. Put on one zero, their energies agreed within 0.13 meV per atom in nine of ten, but about one magnetic run in fifty ended in another state."}}, "run_times": {"relaxation_and_ground_state": ["The learned potential PET-MAD, first guess at the structure, which DFT may not use (12 atoms): 14 s on 4 vCPUs (AMD EPYC).", "r²SCAN+rVV10 single point, 5 runs (12 atoms): from 14 s (48 k-points, light settings) to 29 s (36 k-points, spin-polarised) on 4 vCPUs (Intel Xeon), summing to 1.8 min.", "r²SCAN+rVV10 single point, 12 runs (spin-polarised): from 10 s (12 atoms, 54 k-points, light settings) to 29 s (24 atoms, 75 k-points) on 16 vCPUs (Intel Xeon), summing to 3.0 min.", "r²SCAN+rVV10 relaxation (12 atoms, 72 k-points, spin-polarised, 5 steps): 15 s on 16 vCPUs (Intel Xeon).", "r²SCAN+rVV10 single point with band energies, 3 runs (24 atoms, spin-polarised): from 27 s (3×3×3 k-mesh, bands at 11 k-points) to 63 s (75 k-points, bands at 34 k-points) on 16 vCPUs (Intel Xeon), summing to 2.5 min.", "r²SCAN+rVV10+SOC single point with band energies (24 atoms, 3×3×3 k-mesh, bands at 11 k-points): 38 s on 16 vCPUs (Intel Xeon).", "Together these used 1.8 vCPU-hours."]}}